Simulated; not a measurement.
{"formula": "PtP2O6", "space_group": "Pmna", "property": "point defect", "of": {"defect": "interstitial O"}, "method": {"name": "HSE06 supercell at one k-point, with the atoms held where r²SCAN left them after a search in PBEsol, and corrected for its size", "program": "VASP 6.6.1, with our DFT code for the band gap and the permittivities, our DFT code for the search for higher spins, and pydefect 0.10.1 for the correction"}, "notes": ["Charges from 0 to −2 were calculated, in a supercell of 90 atoms whose images lie 9.7 Å apart. There, at one mean-value k-point, away from Γ, VASP relaxed nine defect structures with PBEsol, and then, with r²SCAN, the best at each charge that the defect held. A relaxation stops, often at its first step in the second functional, once it is predicted to gain under 4 meV more in the first or 8 meV in the second, and that gain is counted. One that runs out of steps may have up to 50 meV left. The size correction (after Kumagai and Oba) uses a static permittivity of 4.2 to 5.4 by axis.", "In such a compound of Pt, HSE06's gap may be too wide as well as too narrow, and the levels' depths err with it.", "The remaining notes are on the crystal's structure and ground state.", "In our tests on compounds of Rh, Ir, Pd, Pt or Au with oxygen or a halogen, the gap in r²SCAN was typically 30 to 50% narrower than HSE06's, which may itself be too wide.", "With spin–orbit coupling a gap in r²SCAN is usually too narrow, so it needn't be nearer the real one than the gap without."], "caution": "Some of these results are doubtful; see the notes after them.", "structure": {"cell": {"a": 12.47, "b": 4.584, "c": 4.286}, "sites": [["Pt", "2a", 0, 0, 0], ["P", "4f", 0.1723, 0.5, 0], ["O", "4g", 0.25, 0.3531, 0.25], ["O", "8i", 0.114, 0.264, 0.8277]], "relaxed_in": "r²SCAN", "starting_structure": "a guess, made by putting other elements into another crystal's structure, and relaxing or resizing it with learned potentials"}, "values": {"host_band_gap_eV": 4.39, "stable_charges": [0, -1, -2], "further_charges_may_be_stable": true, "transition_levels": [{"charges": "0/-1", "above_valence_band_eV": 1.3, "below_conduction_band_eV": 3.09}, {"charges": "-1/-2", "above_valence_band_eV": null, "below_conduction_band_eV": null}]}, "ground_state": {"method": "r²SCAN", "program": "our DFT code", "energy_above_hull_meV_per_atom": 0, "magnetic_order": "none"}, "notes_on_the_results": {"notes": ["VASP then ran HSE06 on three of the defect's structures and on the perfect cell, with the atoms held. Those are the states that were stable in r²SCAN or might become so, and the hybrid hasn't tested any other charge. The valence-band top is the perfect cell's highest level, moved by r²SCAN's step from its k-point to the true top, and the gap of 4.4 eV is HSE06's by our DFT code. These values leave out spin–orbit coupling, which narrows the ground state's gap by 0.22 eV.", "As the Fermi level rises through the gap, the defect's charge goes from 0 to −1, then −2. (0/−1) lies 1.30 eV above the valence-band top and 3.09 eV below the conduction-band bottom. No positive state was found to be stable in the gap.", "At a charge of −2, it has 1 P at 1.47 Å, and one P atom has moved 1.1 Å towards it. At a charge of −1, with one unpaired electron and 90% of the atoms' spin on one Pt and one O, it has 1 P at 1.54 Å, and one P atom has moved 0.9 Å towards it. At a charge of 0, it has 1 P at 1.66 Å and 1 Pt at 1.97 Å.", "Where a closed shell's last filled and first empty orbitals lay close in energy and were at least partly localised, our DFT code relaxed it in r²SCAN both without spin and as a triplet. For the charge of 0, where they lay 0.73 eV apart, the triplet lies 0.48 eV higher than the closed shell. Our DFT code then ran HSE06 on both spins, each held at its own structure in r²SCAN. In HSE06 the triplet at 0 is 0.58 eV higher than the closed shell. No state with opposed spins and no net moment was sought.", "At a charge of 0, HSE06 leaves a force of 0.8 eV/Å, net of any in the perfect cell, on an atom, so that state might gain up to some tenths of an eV by relaxing.", "No run was made at a positive charge, since the search stops where PBEsol shows no level of the defect's own for more holes, so such a state isn't ruled out.", "Each charge's spin was chosen at a k-point that splits degenerate levels, and in PBEsol unless another came close there or a triplet was run as above, so a higher one may be the true one. Only its likeliest places were calculated, so a lower one may have been missed. Only the nearest neighbours are listed, so longer bonds may be left out.", "At one or more charges, the potentials at the distant atoms, on which the correction for the supercell's size is aligned, disagree among themselves. So that correction is unusually uncertain there, and the values that it's likeliest to spoil aren't given."], "on_the_method": {"known_error": "This sort of defect wasn't checked systematically, but donors' levels deeper than 0.1 eV were 0.3 eV from measured ones on average, and anion vacancies' 0.5 eV."}}, "run_times": {"this_property": ["Our DFT code, r²SCAN single point (18 atoms, 40 k-points): 14 s on 4 vCPUs (Intel Xeon).", "Our DFT code, HSE06 single point with band energies (18 atoms, 36 k-points, bands at 6 k-points): 83 s on 16 vCPUs (AMD EPYC).", "Our DFT code, r²SCAN single point with band energies (18 atoms, 96 k-points, bands at 4 k-points): 17 s on 4 vCPUs (Intel Xeon).", "Our DFT code, r²SCAN DFPT Γ-point phonons, permittivity and Born charges with their ground state (18 atoms, 40 k-points, further k-points of its own for the field's response): 38 s on 16 vCPUs (AMD EPYC).", "pydefect, finite-size charge corrections, 8 runs: 2 to 3 s each on 4 vCPUs (AMD EPYC), summing to 18 s.", "Our DFT code, r²SCAN relaxation of a supercell's atoms, to compare its spins, 2 runs (91 atoms, 1 k-point): 4.1 min (4 steps) and 13 min (spin-polarised, 6 steps) on 4 vCPUs (Intel Xeon).", "Our DFT code, HSE06 single point of a supercell, to compare its spins, 2 runs (91 atoms, 1 k-point): 9.4 min and 22 min (spin-polarised) on 4 vCPUs (Intel Xeon).", "Its runs, timed or not, include those on the perfect crystal, and the semilocal search for the defect's structures."]}}